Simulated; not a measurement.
{"material": "amorphous N₂₈Ti₂₈Mg₂₃Cu₂₁", "nominal_atomic_percent": {"Cu": 21.0, "Mg": 23.0, "N": 28.0, "Ti": 28.0}, "how_its_cells_were_made": "The learned potential PET-MAD-S 1.6 cooled 6 melts of about 100 atoms (starting temperature 2800 to 3100 K) at 61 to 570 K/ps, with its pressure corrected to DFT's, to 45% of their starting temperature, and then to 300 K in a few ps. VASP, in r²SCAN at one k-point, without spin, then relaxed each glass's atoms and volume at 0 K. Springs keep nitrogen atoms from pairing while a cell is hot, so a real melt might lose that nitrogen as gas. So fast a quench leaves more disorder than a real glass has, and the composition may really crystallise or unmix.", "caution": "Some of these results are doubtful; see the notes after them.", "cell": "Number 3 of 6. One cell's values scatter about the glass's.", "atoms_in_the_cell": {"Cu": 21, "Mg": 23, "N": 27, "Ti": 28}, "structure": {"method": "A learned potential's quench, relaxed in r²SCAN by VASP.", "cubic_cell_side_angstrom": 11.057, "positions_angstrom": {"Cu": [[0.76, 1.99, 9.79], [4.87, 9.89, 5.77], [2.35, 8.18, 10.29], [2.1, 1.99, 2.74], [4.74, 2.65, 8.7], [1.18, 8.59, 4.66], [3.63, 11.02, 2.15], [4.64, 4.66, 7.37], [4.99, 4.95, 9.79], [5.96, 10.06, 0.79], [3.02, 1.31, 9.3], [10.67, 2.98, 7.8], [1.96, 9.98, 0.76], [3.91, 8.6, 1.35], [2.4, 9.97, 6.18], [4.44, 0.18, 7.68], [3.47, 9.1, 3.88], [6.29, 9.17, 8.04], [3.32, 6.23, 0.38], [2.3, 1.21, 0.5], [2.12, 3.36, 8.28]], "Mg": [[9.43, 1.13, 9.45], [8.12, 5.88, 10.26], [1.37, 7.82, 1.99], [3.63, 0.86, 4.66], [6.43, 6.44, 7.59], [6.42, 7.81, 1.97], [0.14, 4.54, 9.83], [0.89, 10.77, 3.4], [2.83, 3.71, 10.97], [3.92, 6.58, 2.98], [5.89, 2.07, 6.48], [5.73, 7.64, 5.01], [7.26, 3.46, 8.99], [1.57, 1.16, 7.02], [5.94, 10.34, 3.32], [1.2, 10.36, 9.21], [5.13, 1.66, 0.52], [5.25, 7.62, 10.26], [6.65, 0.32, 9.38], [3.82, 8.44, 7.76], [10.85, 1.83, 1.29], [5.61, 5.15, 1.25], [4.03, 10.26, 10.22]], "N": [[10.03, 8.39, 7.02], [10.58, 0.86, 5.16], [0.46, 6.38, 8.55], [5.96, 6.19, 3.24], [0.19, 2.96, 2.95], [7.67, 1.74, 10.67], [10.11, 5.71, 10.98], [0.52, 6.0, 2.55], [7.55, 4.05, 4.54], [7.45, 1.17, 5.26], [9.0, 0.02, 7.42], [8.75, 9.69, 4.73], [9.24, 7.1, 3.65], [8.9, 7.7, 9.55], [10.01, 10.88, 2.26], [2.67, 4.94, 7.16], [10.08, 8.25, 1.05], [5.83, 3.09, 1.94], [1.19, 7.0, 5.83], [8.41, 1.96, 2.44], [3.51, 4.91, 4.13], [4.87, 2.7, 4.72], [6.75, 4.48, 10.74], [9.8, 5.86, 6.04], [1.07, 4.52, 4.98], [8.11, 5.26, 8.16], [8.58, 4.74, 2.02]], "Ti": [[2.96, 6.24, 5.66], [9.28, 8.96, 2.84], [9.87, 6.31, 1.69], [10.54, 10.11, 0.59], [8.79, 7.8, 5.49], [1.52, 4.49, 3.09], [10.29, 10.16, 6.03], [8.96, 0.5, 3.88], [9.08, 1.65, 6.39], [10.96, 6.31, 4.46], [9.02, 9.37, 8.41], [8.12, 0.48, 1.08], [0.33, 2.66, 4.9], [6.73, 2.33, 3.74], [3.05, 3.53, 5.58], [7.78, 5.76, 3.53], [8.22, 8.8, 11.01], [8.47, 4.53, 6.39], [4.16, 3.34, 2.96], [9.26, 3.45, 3.28], [5.57, 4.72, 4.84], [7.39, 10.44, 6.06], [7.53, 3.28, 0.94], [9.55, 6.63, 7.94], [2.52, 6.02, 8.84], [0.63, 5.18, 6.81], [10.75, 7.4, 10.31], [0.89, 8.09, 7.41]]}}, "density": {"method": "The volume that VASP's r²SCAN gave after the learned potential's quench.", "known_error": "Against 31 measured amorphous metals it was 3% high on average, and its root-mean-square error in a change was 9%.", "g_per_cm3": 4.44}, "resistivity": {"method": "Calculated by the Kubo–Greenwood formula, in r²SCAN without spin, by our plane-wave PAW DFT code, at 500 eV on a shifted 3×3×3 mesh. The formula's delta function is broadened to a half-width of 0.1 eV at 1/e of its height. The conductivity is averaged over the axes. The structure is VASP's relaxed one, with no thermal motion, so the temperature enters only by the Fermi function. Spin–orbit coupling, localisation beyond the cell, and a real sample's impurities, voids and surfaces are left out.", "known_error": "It narrowly missed our bar on 93 measured amorphous metals with under 40% of Mn, Fe and Co. It was about 10% low on average, and the root-mean-square error of the logarithm was 26% (32% among films), against 53% for one constant. By a split made afterwards, the 71 that are based on transition metals give 21% against 28%, with 83% of clearly different pairs in the right order, where our bar is 85%. All ten that measure over 300 µΩ cm came out at 0.4 to 0.7 of that. Only one of the 93 held nitrogen, and none was a boride or phosphide of an early transition metal.", "at_300_k_microohm_cm": 238.0, "at_other_broadenings_microohm_cm": {"0.05 eV": 264.0, "0.2 eV": 222.0, "0.4 eV": 214.0}, "notes_on_the_results": {"cautions": ["The ten checked alloys that were calculated at over 200 µΩ cm came out at 0.5 to 1.4 of their measured values, and mostly too low."]}}, "density_of_states": {"method": "Our sums over the same levels, in r²SCAN without spin, by our plane-wave PAW DFT code, each broadened by exp(−x²/s²) with s = 0.15 eV, and counting both spins.", "known_error": "It wasn't checked against measurements. A measured Sommerfeld coefficient is larger than the bare one, by the electrons' coupling to vibrations and spins.", "at_the_fermi_level_per_ev_and_atom": 0.4}, "notes_on_the_results": {"caution": ["Some or all of this alloy's cells have partly unmixed, into domains about as wide as a cell. So the values can depend on the cell's size, and needn't be a uniform glass's."]}, "run_times": ["r²SCAN ground state and Kubo–Greenwood sums in our DFT code (99 atoms): 220 s on 16 vCPUs (AMD EPYC)."]}